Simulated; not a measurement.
{"material": "amorphous Hf₈₄Lu₁₆ oxynitride with 50% N", "nominal_atomic_percent": {"Hf": 33.12, "Lu": 6.31, "N": 30.28, "O": 30.28}, "how_its_cells_were_made": "The learned potential PET-MAD-S 1.6 cooled 6 melts of about 100 atoms (starting temperature 4400 to 4500 K) at 97 to 300 K/ps, with its pressure corrected to DFT's, to 45% of their starting temperature, and then to 300 K in a few ps. VASP, in r²SCAN+rVV10 without spin, then relaxed each glass's atoms and volume at 0 K. Springs kept the hot anions from pairing. So fast a quench leaves more disorder than a real glass has, and the composition may really crystallise or unmix.", "cell": "Number 3 of 6. One cell's values scatter about the glass's.", "atoms_in_the_cell": {"Hf": 33, "Lu": 6, "N": 30, "O": 30}, "structure": {"method": "A learned potential's quench, last relaxed in r²SCAN+rVV10 by our DFT code.", "cubic_cell_side_angstrom": 10.811, "positions_angstrom": {"Hf": [[4.56, 2.55, 0.91], [9.35, 1.77, 1.58], [6.49, 2.09, 6.78], [7.38, 9.94, 6.78], [10.04, 10.14, 4.69], [6.75, 7.72, 9.47], [2.52, 7.4, 9.0], [0.04, 3.55, 10.63], [2.0, 10.68, 3.4], [4.29, 10.36, 0.81], [9.57, 1.9, 8.15], [5.64, 4.56, 8.95], [4.43, 10.01, 8.57], [1.46, 9.84, 7.53], [2.22, 7.84, 2.11], [0.66, 4.68, 7.49], [6.09, 7.97, 1.67], [7.0, 3.76, 3.57], [4.36, 1.95, 4.02], [3.17, 5.36, 0.32], [9.74, 2.29, 4.87], [4.79, 9.59, 4.57], [2.13, 7.51, 5.3], [10.63, 5.71, 4.08], [9.2, 10.06, 9.78], [7.0, 0.22, 2.55], [7.74, 7.36, 4.27], [3.49, 2.24, 8.57], [9.42, 8.67, 1.87], [3.64, 4.23, 5.99], [8.23, 4.73, 6.84], [7.76, 5.28, 0.82], [4.95, 7.15, 6.94]], "Lu": [[1.34, 0.16, 10.74], [10.34, 6.98, 9.92], [4.43, 5.79, 3.39], [1.72, 3.19, 2.65], [9.95, 7.54, 6.77], [7.09, 1.7, 9.93]], "N": [[3.74, 6.18, 5.57], [8.85, 5.99, 5.31], [7.61, 3.13, 8.17], [3.22, 8.5, 7.16], [6.65, 5.9, 2.71], [3.94, 3.76, 10.01], [8.78, 0.99, 3.49], [5.99, 8.82, 7.76], [9.21, 2.14, 10.31], [4.92, 3.3, 7.31], [0.66, 9.13, 5.84], [5.42, 9.04, 10.49], [0.15, 9.47, 2.98], [0.74, 6.06, 6.0], [3.27, 1.5, 2.37], [3.44, 1.05, 10.39], [1.65, 6.4, 3.41], [5.21, 9.87, 2.62], [4.39, 6.37, 8.93], [10.46, 8.98, 0.1], [7.76, 3.15, 5.37], [7.77, 7.51, 0.52], [2.96, 8.79, 3.88], [0.49, 1.95, 1.21], [8.02, 0.36, 8.32], [6.15, 0.26, 5.55], [7.61, 8.97, 2.9], [4.1, 7.02, 1.61], [8.62, 8.84, 5.57], [6.03, 2.15, 2.85]], "O": [[7.09, 5.73, 9.73], [5.36, 1.05, 8.46], [0.5, 2.9, 8.86], [2.8, 3.21, 4.53], [0.04, 0.09, 8.83], [2.86, 0.49, 7.66], [2.62, 9.41, 9.53], [8.66, 8.34, 8.75], [10.7, 3.76, 3.77], [9.65, 5.7, 8.08], [0.64, 8.06, 8.34], [9.67, 5.18, 0.13], [1.4, 5.61, 9.13], [5.82, 7.83, 5.01], [5.88, 0.89, 0.73], [6.48, 5.76, 7.2], [0.64, 1.09, 4.3], [9.48, 6.88, 2.84], [2.32, 3.54, 7.31], [2.37, 9.89, 1.45], [5.18, 3.99, 4.54], [8.45, 3.63, 2.03], [10.03, 3.41, 6.69], [1.49, 4.46, 0.91], [3.85, 4.24, 1.95], [3.46, 0.34, 4.83], [8.37, 10.77, 0.86], [9.7, 0.82, 6.28], [1.91, 7.13, 0.14], [6.37, 3.63, 0.08]]}}, "density": {"method": "The volume that VASP's r²SCAN+rVV10 gave after the learned potential's quench.", "known_error": "It was 4% from the measured density (root mean square) in 45 oxide glasses and dense films.", "g_per_cm3": 10.3}, "thermal_conductivity": {"method": "Calculated by the harmonic theory of Allen and Feldman, in r²SCAN+rVV10 without spin, by our plane-wave PAW DFT code. That relaxed the cell's atoms again at its volume, to 0.003 eV/Å, and found its force constants by perturbation theory, at 500 eV and Γ. They were interpolated to 4×4×4 wavevectors, with the long-ranged forces of the Born charges. A mode's diffusivity sums its couplings to the others by the heat flux, and we gave that sum's delta function a Gaussian's standard deviation of 1.1 meV, which is four spacings of the lower half of the modes. The modes have Bose–Einstein statistics, and the structure is frozen at every temperature. Anharmonicity, the long free paths of sound waves, any electrons' heat and a film's interfaces are left out.", "known_error": "It usually reads low, and it failed its check on films. For about 55 bulk oxide glasses at room temperature, it gave a median 0.8 of the measured value, and 0.65 to 1.1 for eight in ten. About a quarter of those were measured as diffusivities, which we multiplied by our own heat capacities. For 19 oxide and nitride films the median was 0.8 too, but that range was 0.5 to 1.6, and it predicted the changes between one laboratory's films no better than assuming none. In–Zn and In–Ga–Zn oxides read 0.45 to 0.75, and no oxide of Hf or Zr could be checked. Other temperatures are nearly unchecked, and the cold values can be much lower still, as Si₃N₄'s was at 100 K.", "cautions": ["Some of these results are doubtful; see the notes after them."], "at_300_k_w_per_m_k": 0.843, "along_x_y_and_z_at_300_k_w_per_m_k": [0.839, 0.864, 0.825], "by_temperature_w_per_m_k": {"100 K": 0.435, "150 K": 0.58, "200 K": 0.695, "250 K": 0.78, "300 K": 0.843, "400 K": 0.922, "500 K": 0.966, "600 K": 0.993}, "notes_on_the_results": {"cautions": ["In this cell, some interpolated modes away from Γ are imaginary, and are left out."]}}, "dielectric_response": {"method": "Perturbation theory in r²SCAN+rVV10 by our DFT code, on a shifted 2×2×2 mesh, with the ions' part from the harmonic modes at Γ. One soft mode can dominate that part in a cell.", "known_error": "These weren't themselves checked against measurements. In 356 oxide cells both constants were a median 2% above those of a method in VASP, whose static constant erred by about 25% against measured oxides. That one was 1.6 to 1.8 times too high for five of nine films with much La or Zr, and only 0.4 to 0.6 of the four highest measured constants, those of Nb₂O₅, SrTa₂O₆, LaLuO₃ and a bismuth borate.", "electronic_dielectric_constant": 6.24, "static_dielectric_constant": 30.0, "mean_born_charges_e": {"Hf": 4.88, "Lu": 3.8, "N": -3.4, "O": -2.73}}, "notes_on_the_results": {"remarks": ["1 of the 6 melts showed Bragg peaks at first, and ended amorphous only when cooled again, faster."]}, "run_times": ["r²SCAN+rVV10 relaxation, perturbation theory with a field and Allen–Feldman sums in our DFT code (99 atoms): 1,063 s on 16 vCPUs (AMD EPYC)."]}